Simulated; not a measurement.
{"formula": "K5USe5", "space_group": "C2/m", "property": "refractive index and optical absorption", "method": {"name": "r²SCAN+rVV10 by independent particles, moved to HSE06's gap, without excitons, local fields, phonons or spin–orbit coupling", "program": "dft", "known_error": "We have no test on magnets, and in our tests on 54 other crystals with direct gaps over 1.2 eV, it missed the refractive index measured below the gap by 3% on average."}, "notes": ["In a magnet one shift for all transitions is crude, and those within an ion's own shell, which colour many such crystals, are missing. With uranium, spin–orbit coupling could lower the edge by anything from almost nothing to about 1.2 eV, and no value from this spectrum is corrected for that. If p, d or f levels of uranium form a band edge, spin–orbit coupling mixes them, which can brighten a weak or forbidden transition, though not one that parity forbids, and can shrink the spread between polarisations. r²SCAN+rVV10 misplaces the f levels of uranium, so the transitions from or to them are unreliable.", "Spin–orbit coupling, which is left out, splits a partly filled f shell, and may change the gap and this spectrum markedly.", "The onsets share the error of HSE06's gap. We have no test on such magnets, and in our tests on four magnetic dioxides of actinides HSE06 missed the measured gap by 0.3 eV on average.", "The remaining notes are on the crystal's structure and ground state.", "A partly filled 5f shell has several states in r²SCAN, and a calculation can end in one that is up to 0.1 eV per atom above the lowest, with another gap and another ranking of the magnetic orders.", "The ground state's moments on uranium are the spins alone, without the orbital moments that spin–orbit coupling brings. The real moments on uranium, and their order, may be quite different, or they may vanish.", "r²SCAN puts the filled 5f levels of uranium too high and the empty ones too low, so the real gap may be much wider than r²SCAN's.", "With spin–orbit coupling a gap in r²SCAN+rVV10 is usually too narrow, so it needn't be nearer the real one than the gap without.", "r²SCAN+rVV10 can choose the wrong magnetic order, or give one to a crystal that really has none."], "caution": "The crystal's structure or ground state is in some doubt; see the notes after the results.", "values": {"refractive_index_at_long_wavelengths": 2.14, "electronic_permittivity": 4.56, "refractive_index_at_589_nm": 2.62, "refractive_index_at_589_nm_by_polarisation": {"at 24° from c": 2.45, "at 43° from a": 2.47, "along b": 2.94}, "birefringence_at_long_wavelengths": 0.052, "birefringence_at_589_nm": 0.493, "abbe_number": null, "onset_of_direct_absorption_at_1_per_μm_eV": 2.06, "onset_above_band_gap_eV": 0.04, "onset_of_direct_absorption_at_10_per_μm_eV": 2.23, "direct_absorption_at_589_nm_per_μm": 3.0, "efficiency_of_an_ideal_solar_cell_0.5_μm_thick_by_direct_absorption_percent": 20.9}, "structure": {"cell": {"a": 14.882, "b": 6.091, "c": 8.825, "beta": 109.22}, "sites": [["K", "2a", 0, 0, 0], ["K", "4i", 0.3034, 0, 0.184], ["K", "4i", 0.3251, 0, 0.6546], ["U", "2c", 0, 0, 0.5], ["Se", "2d", 0, 0.5, 0.5], ["Se", "4i", 0.1341, 0, 0.3529], ["Se", "4i", 0.1419, 0, 0.7955]], "relaxed_in": "r²SCAN+rVV10", "starting_structure": "a calculated one from the Alexandria database"}, "ground_state": {"method": "r²SCAN+rVV10", "program": "dft", "energy_above_hull_meV_per_atom": 47, "magnetic_order": "antiferromagnetic"}, "notes_on_the_results": {"notes": ["Every transition is moved up by 0.74 eV, which makes the least direct gap 2.02 eV, as in HSE06. That is also its band gap.", "The transition across r²SCAN+rVV10's least direct gap is forbidden or nearly so: its Kane energy 2|p|²/m is under 0.01 eV. The first transition at that point whose mean Kane energy is 1 eV or more lies 2.01 eV higher.", "Some polarisation reaches 1 per μm at 2.05 eV, and at 2.15 eV all of them do, a spread of 0.10 eV. The first polarisation lies nearly perpendicular to the ab plane and the last along a, 86° apart.", "Up to 9 eV, the mean ε₂, smoothed by 0.1 eV, has 6 peaks, of which the lowest in energy and the most prominent are 2.6 at 2.3 eV, 3.1 at 2.8 eV, 4.5 at 5.2 eV and 3.6 at 8.7 eV.", "Light of 589 nm lies above the direct gap, so the index there is the real part of a complex one, which we haven't tested and which can change fast with the wavelength. The mean index doesn't rise from 656 nm to 486, where it is 2.40 and 2.34, so it has no Abbe number.", "Sunlight (AM1.5G) offers 14.1 mA/cm² above the band gap of 2.02 eV, of which a film 500 nm thick on a mirror, with no reflection at its front, absorbs 13.2. With only the radiative loss of a perfect absorber with that gap, a film's efficiency would be 20.9%.", "The remaining notes are on the crystal's structure and ground state.", "The ground state's band edges weren't searched for again with spin–orbit coupling, so its gap with that may be too wide."]}, "run_times": {"this_property": ["HSE06 single point with band energies, 2 runs (22 atoms, 12 k-points, bands at 8 k-points, spin-polarised): 16 to 19 min each on 32 vCPUs (Intel Xeon).", "PBEsol+U single point, 2 runs (22 atoms, 8 k-points, spin-polarised): 98 s to 4.4 min each on 4 vCPUs (Intel Xeon).", "PBEsol+U single point (22 atoms, 8 k-points, spin-polarised): 90 s on 16 vCPUs (AMD EPYC).", "PBEsol+U search for the lowest filling of the orbitals (22 atoms, 8 k-points, spin-polarised, light settings): 9.8 min on 4 vCPUs (Intel Xeon).", "r²SCAN+rVV10 single point with independent-particle optics, 2 runs (22 atoms, 60 k-points, spin-polarised): 5.4 min (1 k-point for the optics, 61 empty bands) and 2.3 h (153 empty bands, k·p interpolation between the k-points) on 16 vCPUs (Intel Xeon).", "Together these used 58 vCPU-hours."]}}